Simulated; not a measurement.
{"formula": "LaScPt2Al", "space_group": "I-4m2", "property": "optical response and colour of a metal", "method": {"name": "r²SCAN", "program": "dft", "known_error": "In our tests on 21 metals, its reflectance near 633 nm missed the measured one by 4 percentage points in the median, but by 19 to 28 in copper, TiN and AuAl₂, and in an earlier test by 38 in VN."}, "notes": ["The spectrum is that of independent particles, without local fields or spin–orbit coupling. The free electrons' damping isn't calculated, but taken as 0.1 eV. The transitions between bands are smeared by 0.1 eV, and their lifetimes, which would smooth peaks and dips, are left out.", "A reflectance is a flat surface's at normal incidence, and the colour is that of its mirror reflection in daylight. They and ε are means over polarisations. The film is free-standing and has that mean ε, and the sunlight is AM1.5G. The sphere is far smaller than the wavelength, and a value for a range is a mean over photon energy. The dip is the lowest clear local minimum from 390 to 750 nm, and its place is only rough.", "r²SCAN misplaces the f levels of La, so the transitions from or to them are unreliable.", "The lowest plasmon is taken as the first energy at which ε₁ rises through zero with an ε₂ under 2, or under 5 if that zero is sharp. The strongest peak of energy loss can lie far higher. Over 8 eV ε₁ often grazes zero, so the plasmon can be many eV wide, and another zero could have counted. Its energy hasn't been tested against measurement."], "values": {"unscreened_plasma_energy_of_free_electrons_eV": 3.65, "least_unscreened_plasma_energy_over_polarisations_eV": 2.47, "polarisation_of_plasmon_and_onset": "across c", "lowest_plasmon_eV": 13.15, "interband_onset_eV": null, "reflectance_percent": {"450 nm": 33, "550 nm": 51, "633 nm": 51, "650 nm": 52}, "permittivity_at_633_nm": {"ε1": -2.5, "ε2": 14}, "dip_in_reflectance": {"wavelength_nm": 440, "reflectance_percent": 33}, "interband_ε2": {"0.5 eV": 55, "0.75 eV": 43, "1 eV": 47, "1.25 eV": 27, "1.5 eV": 20, "2 eV": 14, "3 eV": 10, "5 eV": 7.0}, "plasmonic_quality_−ε1/ε2_at_633_nm": 0.18, "colour_CIELAB": {"L*": 76, "a*": -3, "b*": 17, "C*": 17}, "sunlight_absorbed_by_an_opaque_piece_percent": 43, "daylight_through_a_10_nm_film_percent": 36, "width_of_hyperbolic_range_eV": 0.0, "absorption_of_a_small_sphere_in_water_um2_per_um3": {"400 to 700 nm": 21, "700 to 1350 nm": 6.0}, "mean_interband_ε2_from_800_to_2500_nm": 38}, "structure": {"cell": {"a": 4.211, "c": 11.931}, "sites": [["La", "2a", 0, 0, 0], ["Sc", "2c", 0, 0.5, 0.25], ["Pt", "4e", 0, 0, 0.3848], ["Al", "2d", 0, 0.5, 0.75]], "relaxed_in": "r²SCAN", "starting_structure": "a calculated one from the Alexandria database"}, "ground_state": {"method": "r²SCAN", "program": "dft", "energy_above_hull_meV_per_atom": 65, "magnetic_order": "none"}, "notes_on_the_results": {"notes": ["The free electrons' plasma energy is 3.65 eV (4.1 across c and 2.5 along c). The plasmon is given for light polarised across c, where the crystal conducts best. That polarisation's ε₁ first rises through zero at 0.78 eV, but with an ε₂ of 48 that is too damped to count as a plasmon. The lowest zero that is sharp, or has little loss, is the plasmon at 13.15 eV.", "Up to 8 eV, the mean ε₂ of the transitions between bands has local peaks of 13 at 3.4 eV and 8.9 at 5.7 eV. For light polarised across c, the ε₂ of the transitions between bands is already over 1 at 0.3 eV, the lowest energy that is looked at, so no onset is given. A clear window, in which it stays under 1 just above the plasmon, is looked for only where the plasmon lies under 5 eV.", "At 633 nm, depending on the polarisation, it reflects 48% across c and 56% along c, a contrast of 8 points.", "Between 0.5 and 5 eV, a small sphere of it in water absorbs with its most prominent peak at 2.52 eV, where its cross-section for each volume is 28 μm² per μm³ and ε is 0.52 + 7.1i for the polarisation that absorbs most. By 5 eV that cross-section has risen further, to 67. The sphere's plasmon needs ε₁ near −3.5 and a small ε₂.", "From 3.36 eV to 3.97 eV, ε₁ is negative for one polarisation and positive for another, and that is the widest of several such stretches. But to count as hyperbolic it has to be larger in size than ε₂ in both, and no such range is 0.05 eV wide. Within that stretch it comes nearest at 3.63 eV, where ε is 3.7 + 12i across c and −3.7 + 12i along c."]}, "run_times": {"this_property": ["r²SCAN single point with independent-particle optics (5 atoms, 576 k-points, 90 bands, k·p interpolation between the k-points): 55 s on 4 vCPUs (Intel Xeon)."]}}